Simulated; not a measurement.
{"formula": "TbWB4", "space_group": "Pbam", "property": "dielectric response", "method": {"name": "r²SCAN perturbation theory, at 0 K", "program": "our DFT code", "known_error": "In our tests against measurements, in r²SCAN, electronic permittivities over 5, in transition metals' compounds, were typically 16% too high (12 crystals), and static ones from 20 to 40 were 16% off (20, mostly measured at room temperature), but no tested crystal had 4f in the core without being an oxide."}, "notes": ["The indices and the reflectance, at normal incidence, hold well below the gap and above the vibrations, and the polarisability is by Clausius and Mossotti's relation. A single permittivity is a mean over directions, and the single index and the reflectance follow from the mean electronic permittivity. The principal indices are listed lowest first, and the birefringence is their spread.", "Tensors have x along a and y in the plane of a and b, and a Born tensor is that of the atom at its site's listed position, with a row for each direction of the field. An element's sites are numbered in the structure's order.", "The listed frequencies are harmonic, at Γ and transverse, with each degenerate set given once. Stability away from Γ wasn't calculated.", "The values leave out spin–orbit coupling.", "The remaining notes are on the crystal's structure and ground state.", "Tb is calculated as trivalent, with its 4f electrons held in the core, so their moment and levels are left out. Its PAW file is pslibrary's, regenerated with an added f projector that was set by agreement with VASP.", "In an intermetallic compound, boride, carbide or silicide of a transition metal, the gap in r²SCAN can be too wide as well as too narrow.", "The ground state's values with spin–orbit coupling are our DFT code's without it, plus the changes that VASP finds in r²SCAN, since our DFT code can't add it with our PAW files that hold 4f electrons in the core."], "caution": "Some of these results are doubtful; see the notes after them.", "structure": {"cell": {"a": 6.034, "b": 11.665, "c": 3.627}, "sites": [["Tb", "4g", 0.127, 0.1495, 0], ["W", "4g", 0.1296, 0.4161, 0], ["B", "4h", 0.0242, 0.6928, 0.5], ["B", "4h", 0.1135, 0.5471, 0.5], ["B", "4h", 0.1344, 0.968, 0.5], ["B", "4h", 0.2144, 0.814, 0.5]], "relaxed_in": "r²SCAN", "starting_structure": "a calculated one from the Materials Project"}, "values": {"static_permittivity": 35.8, "electronic_permittivity": 30.1, "ionic_permittivity": 5.72, "refractive_index": 5.49, "principal_refractive_indices": [5.233, 5.395, 5.819], "birefringence": 0.586, "reflectance_below_the_gap": 0.478, "electronic_polarisability_Å3_per_formula_unit": 13.8, "static_permittivity_tensor": [[41.3, 0, 0], [0, 32.7, 0], [0, 0, 33.5]], "electronic_permittivity_tensor": [[33.9, 0, 0], [0, 27.4, 0], [0, 0, 29.1]], "born_charges_e": [{"site": "Tb", "mean": 4.02, "tensor": [[5.04, -0.49, 0], [0.41, 3.81, 0], [0, 0, 3.22]]}, {"site": "W", "mean": -3.59, "tensor": [[-4.29, -1.45, 0], [-1.27, -3.67, 0], [0, 0, -2.8]]}, {"site": "B1", "mean": 0.07, "tensor": [[-0.03, 0.77, 0], [-0.12, -0.29, 0], [0, 0, 0.52]]}, {"site": "B2", "mean": -0.17, "tensor": [[-0.71, 0.12, 0], [0.75, -0.33, 0], [0, 0, 0.54]]}, {"site": "B3", "mean": 0.06, "tensor": [[0.18, -0.17, 0], [-0.57, -0.09, 0], [0, 0, 0.1]]}, {"site": "B4", "mean": -0.4, "tensor": [[-0.19, -0.18, 0], [-0.54, 0.57, 0], [0, 0, -1.58]]}], "infrared_active_frequencies_cm-1": [99, 139, 149, 156, 160, 178, 185, 367, 376, 419, 438, 442, 482, 483, 544, 562, 565, 602, 619, 620, 638, 688, 702, 767, 780, 831, 833], "permittivity_that_each_adds": [0.05, 0.49, 0.14, 1.24, 1.07, 1.77, 0.48, 0.01, 0.0, 0.01, 0.02, 0.13, 0.01, 0.02, 0.02, 0.18, 0.01, 0.0, 0.02, 0.01, 0.01, 0.01, 0.0, 0.02, 0.01, 0.0, 0.0], "other_optical_frequencies_cm-1": [103, 120, 120, 141, 141, 149, 150, 159, 184, 185, 185, 187, 253, 254, 382, 420, 460, 464, 484, 520, 535, 539, 542, 555, 571, 585, 589, 606, 615, 619, 621, 621, 646, 699, 764, 777, 804, 807, 838, 849, 863, 872], "highest_polar_longitudinal_frequency_cm-1": 833}, "ground_state": {"method": "r²SCAN", "program": "our DFT code", "energy_above_hull_meV_per_atom": 0, "magnetic_order_without_4f_moments": "none"}, "notes_on_the_results": {"notes": ["The k-mesh may be coarse for the vibrations. It wasn't refined further, since a small error in their forces would change the static permittivity by under 4%.", "The least direct gap is only 0.40 eV in r²SCAN, whose gaps are usually too narrow, so the electronic permittivity and the figures that grow with it may be too large. In our tests r²SCAN's ε∞ was 7% above measurement in GaAs, but 29% in Cu₂O, whose band edge has d states.", "Of the 5.72 that the ions add to the mean permittivity, 1.77 comes from the vibration at 178 cm⁻¹ (kinetic energy 56% Tb and 42% W), 1.24 from that at 156 cm⁻¹ (56% Tb and 43% W) and 1.07 from that at 160 cm⁻¹ (53% Tb and 46% W). The lowest vibration that adds 0.1 or more is at 139 cm⁻¹ (92% Tb), and adds 0.49. The polar vibrations' mean frequency, weighted by what each adds and taken over inverse squares, is 170 cm⁻¹.", "The lowest optical vibration's kinetic energy is 48% Tb and 47% W, and the highest one's 100% B.", "With so narrow a gap the electronic permittivity can be far off.", "The structure's symmetry forbids piezoelectricity."]}, "run_times": {"this_property": ["Our DFT code, r²SCAN DFPT Γ-point phonons, permittivity and Born charges with their ground state (24 atoms, 162 k-points, 400-point k-mesh for the field's response in a reduced basis): 23 min on 16 vCPUs (Intel Xeon).", "Our DFT code, r²SCAN DFPT permittivity and Born charges with their ground state (24 atoms, 616 k-points, 9,504-point k-mesh for the field's response in a reduced basis): 28 min on 32 vCPUs (Intel Xeon).", "Together these used 21 vCPU-hours."]}}